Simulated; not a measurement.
{"series": "A free film of a compound in the phase tetragonal (P4₂/nmc) with (112) faces, 3 layers of cations thick, at its crystal's own lattice, bare", "what_changes": "the compound", "about": "These values are gathered from the members' own records, and the series may have further members that aren't given here. A pair of members is compared in the methods that have both. The methods disagree on it if two put it in opposite orders, each by more than any stated margin, and it's otherwise too close to tell if one is within that margin. Signs are counted likewise. A percentage is null where the mean size is within the margin. Agreement between methods doesn't show that they're right.", "quantities": [{"quantity": "the mean surface energy of its two faces, in J/m²", "methods_and_checks": ["Single points, in VASP unless another code is named, on r²SCAN+rVV10 structures that the learned potential PET-MAD searched, at 0 K with static nuclei. One-shot HSE06 is HSE06's energy and levels on r²SCAN+rVV10's orbitals, without self-consistency. r²SCAN+rVV10's bare surface energies, as means over Wulff shapes, against 17 measured on oxides, nearly all by calorimetry on powders: 28% off on average (our mark is 25%), and 7 are too large in size; the changes between them are 79% off (mark 50%), and 37 of 49 go the right way. This missed our marks. The measurements disagree too: monoclinic ZrO2 has 3.45 J/m² by its heat of solution (Radha et al., 2009), and 1.93 by that of adsorbing water (Drazin and Castro, 2015). r²SCAN+rVV10's shifts of the outer atoms, against 18 from diffraction on TiO2, Al2O3, MgO and ZnO: 64% off on average (our mark is 40%), and 12 are too large in size; 16 of 18 have the right sign. This missed our marks. A search with twice the effort, from another seed, found a lower form, by over 0.02 J/m², in 0 of 40 bare films that keep their phase. The largest gain was 0.00 J/m², or 0% of their mean surface energy. The records give the forms so found, but a film with no such start may have missed as much."], "members": [{"member": "HfO2", "note": "It keeps its phase only while its symmetry is held.", "r²SCAN+rVV10": 2.229, "r²SCAN": 1.979, "PBEsol": 1.859, "LDA": 2.112, "one-shot HSE06": 1.825, "HSE06": 1.821}, {"member": "ZrO2", "note": "It keeps its phase only while its symmetry is held.", "r²SCAN+rVV10": 2.042, "r²SCAN": 1.813, "PBEsol": 1.707, "LDA": 1.963, "one-shot HSE06": 1.693, "HSE06": 1.694}, {"member": "Hf0.5Zr0.5O2", "note": "It keeps its phase only while its symmetry is held.", "r²SCAN+rVV10": 2.127, "r²SCAN": 1.888, "PBEsol": 1.778, "LDA": 2.031, "one-shot HSE06": 1.754, "HSE06": 1.751}], "agreement": {"margin": 0.02, "all methods": {"on_each_member's_sign": {"agree": 3, "disagree": 0}, "on_each_pair's_order": {"agree": 3, "disagree": 0}}, "r²SCAN against r²SCAN+rVV10": {"on_each_member's_sign": {"agree": 3, "disagree": 0}, "on_each_pair's_order": {"agree": 3, "disagree": 0}, "mean_difference": -0.239, "mean_absolute_difference_as_percent_of_the_mean_size": 11.2, "mean_absolute_difference_in_changes_between_members_as_percent_of_their_mean_size": 11.2}, "PBEsol against r²SCAN+rVV10": {"on_each_member's_sign": {"agree": 3, "disagree": 0}, "on_each_pair's_order": {"agree": 3, "disagree": 0}, "mean_difference": -0.351, "mean_absolute_difference_as_percent_of_the_mean_size": 16.5, "mean_absolute_difference_in_changes_between_members_as_percent_of_their_mean_size": 18.7}, "LDA against r²SCAN+rVV10": {"on_each_member's_sign": {"agree": 3, "disagree": 0}, "on_each_pair's_order": {"agree": 3, "disagree": 0}, "mean_difference": -0.0973, "mean_absolute_difference_as_percent_of_the_mean_size": 4.6, "mean_absolute_difference_in_changes_between_members_as_percent_of_their_mean_size": 20.3}, "one-shot HSE06 against r²SCAN+rVV10": {"on_each_member's_sign": {"agree": 3, "disagree": 0}, "on_each_pair's_order": {"agree": 3, "disagree": 0}, "mean_difference": -0.375, "mean_absolute_difference_as_percent_of_the_mean_size": 17.6, "mean_absolute_difference_in_changes_between_members_as_percent_of_their_mean_size": 29.4}, "HSE06 against r²SCAN+rVV10": {"on_each_member's_sign": {"agree": 3, "disagree": 0}, "on_each_pair's_order": {"agree": 3, "disagree": 0}, "mean_difference": -0.377, "mean_absolute_difference_as_percent_of_the_mean_size": 17.7, "mean_absolute_difference_in_changes_between_members_as_percent_of_their_mean_size": 32.1}}}, {"quantity": "the film's energy over the compound's usual crystal, in meV per cation", "methods_and_checks": ["Single points, in VASP unless another code is named, on r²SCAN+rVV10 structures that the learned potential PET-MAD searched, at 0 K with static nuclei. One-shot HSE06 is HSE06's energy and levels on r²SCAN+rVV10's orbitals, without self-consistency. r²SCAN+rVV10's bare surface energies, as means over Wulff shapes, against 17 measured on oxides, nearly all by calorimetry on powders: 28% off on average (our mark is 25%), and 7 are too large in size; the changes between them are 79% off (mark 50%), and 37 of 49 go the right way. This missed our marks. The measurements disagree too: monoclinic ZrO2 has 3.45 J/m² by its heat of solution (Radha et al., 2009), and 1.93 by that of adsorbing water (Drazin and Castro, 2015). r²SCAN+rVV10's shifts of the outer atoms, against 18 from diffraction on TiO2, Al2O3, MgO and ZnO: 64% off on average (our mark is 40%), and 12 are too large in size; 16 of 18 have the right sign. This missed our marks. A search with twice the effort, from another seed, found a lower form, by over 0.02 J/m², in 0 of 40 bare films that keep their phase. The largest gain was 0.00 J/m², or 0% of their mean surface energy. The records give the forms so found, but a film with no such start may have missed as much."], "members": [{"member": "HfO2", "note": "It keeps its phase only while its symmetry is held.", "r²SCAN+rVV10": 1814.1, "r²SCAN": 1644.6, "PBEsol": 1541.3, "LDA": 1712.3, "one-shot HSE06": 1536.5, "HSE06": 1532.2}, {"member": "ZrO2", "note": "It keeps its phase only while its symmetry is held.", "r²SCAN+rVV10": 1631.9, "r²SCAN": 1474.4, "PBEsol": 1391.8, "LDA": 1565.0, "one-shot HSE06": 1399.6, "HSE06": 1398.5}, {"member": "Hf0.5Zr0.5O2", "note": "It keeps its phase only while its symmetry is held.", "r²SCAN+rVV10": 1717.9, "r²SCAN": 1554.4, "PBEsol": 1462.9, "LDA": 1634.5, "one-shot HSE06": 1463.8, "HSE06": 1460.7}], "agreement": {"margin": 3.0, "all methods": {"on_each_member's_sign": {"agree": 3, "disagree": 0}, "on_each_pair's_order": {"agree": 3, "disagree": 0}}, "r²SCAN against r²SCAN+rVV10": {"on_each_member's_sign": {"agree": 3, "disagree": 0}, "on_each_pair's_order": {"agree": 3, "disagree": 0}, "mean_difference": -164.0, "mean_absolute_difference_as_percent_of_the_mean_size": 9.5, "mean_absolute_difference_in_changes_between_members_as_percent_of_their_mean_size": 6.6}, "PBEsol against r²SCAN+rVV10": {"on_each_member's_sign": {"agree": 3, "disagree": 0}, "on_each_pair's_order": {"agree": 3, "disagree": 0}, "mean_difference": -256.0, "mean_absolute_difference_as_percent_of_the_mean_size": 14.9, "mean_absolute_difference_in_changes_between_members_as_percent_of_their_mean_size": 17.9}, "LDA against r²SCAN+rVV10": {"on_each_member's_sign": {"agree": 3, "disagree": 0}, "on_each_pair's_order": {"agree": 3, "disagree": 0}, "mean_difference": -84.0, "mean_absolute_difference_as_percent_of_the_mean_size": 4.9, "mean_absolute_difference_in_changes_between_members_as_percent_of_their_mean_size": 19.2}, "one-shot HSE06 against r²SCAN+rVV10": {"on_each_member's_sign": {"agree": 3, "disagree": 0}, "on_each_pair's_order": {"agree": 3, "disagree": 0}, "mean_difference": -255.0, "mean_absolute_difference_as_percent_of_the_mean_size": 14.8, "mean_absolute_difference_in_changes_between_members_as_percent_of_their_mean_size": 24.9}, "HSE06 against r²SCAN+rVV10": {"on_each_member's_sign": {"agree": 3, "disagree": 0}, "on_each_pair's_order": {"agree": 3, "disagree": 0}, "mean_difference": -258.0, "mean_absolute_difference_as_percent_of_the_mean_size": 15.0, "mean_absolute_difference_in_changes_between_members_as_percent_of_their_mean_size": 26.6}}}, {"quantity": "the film's gap, in eV", "methods_and_checks": ["Single points, in VASP unless another code is named, on r²SCAN+rVV10 structures that the learned potential PET-MAD searched, at 0 K with static nuclei. One-shot HSE06 is HSE06's energy and levels on r²SCAN+rVV10's orbitals, without self-consistency. The crystals' ionisation energies in HSE06, one-shot or self-consistent, against 9 from photoemission on oxides and GaN: 7% off on average (our mark is 10%), and 3 are too large in size; the changes between them are 71% off (mark 50%), and 24 of 27 go the right way. This missed our marks. A search with twice the effort, from another seed, found a lower form, by over 0.02 J/m², in 0 of 40 bare films that keep their phase. The largest gain was 0.00 J/m², or 0% of their mean surface energy. The records give the forms so found, but a film with no such start may have missed as much. One-shot gaps are wider than self-consistent ones by 10% in TiO2, 32% in CeO2, and within 5% of them in our other compounds that had both."], "members": [{"member": "HfO2", "note": "It keeps its phase only while its symmetry is held.", "r²SCAN+rVV10": 4.0, "one-shot HSE06": 4.98, "HSE06": 4.87}, {"member": "ZrO2", "note": "It keeps its phase only while its symmetry is held.", "r²SCAN+rVV10": 3.77, "one-shot HSE06": 4.96, "HSE06": 4.84}, {"member": "Hf0.5Zr0.5O2", "note": "It keeps its phase only while its symmetry is held.", "r²SCAN+rVV10": 3.81, "one-shot HSE06": 5.02, "HSE06": 4.89}], "agreement": {"margin": 0.05, "all methods": {"on_each_member's_sign": {"agree": 3, "disagree": 0}, "on_each_pair's_order": {"agree": 0, "disagree": 0, "too_close_to_tell": 3}}, "one-shot HSE06 against r²SCAN+rVV10": {"on_each_member's_sign": {"agree": 3, "disagree": 0}, "on_each_pair's_order": {"agree": 0, "disagree": 0, "too_close_to_tell": 3}, "mean_difference": 1.13, "mean_absolute_difference_as_percent_of_the_mean_size": 29.2, "mean_absolute_difference_in_changes_between_members_as_percent_of_their_mean_size": 100.0}, "HSE06 against r²SCAN+rVV10": {"on_each_member's_sign": {"agree": 3, "disagree": 0}, "on_each_pair's_order": {"agree": 0, "disagree": 0, "too_close_to_tell": 3}, "mean_difference": 1.01, "mean_absolute_difference_as_percent_of_the_mean_size": 26.1, "mean_absolute_difference_in_changes_between_members_as_percent_of_their_mean_size": 91.3}}}, {"quantity": "the crystal's ionisation energy through the film's faces, as their mean, in eV", "methods_and_checks": ["Single points, in VASP unless another code is named, on r²SCAN+rVV10 structures that the learned potential PET-MAD searched, at 0 K with static nuclei. One-shot HSE06 is HSE06's energy and levels on r²SCAN+rVV10's orbitals, without self-consistency. The crystals' ionisation energies in HSE06, one-shot or self-consistent, against 9 from photoemission on oxides and GaN: 7% off on average (our mark is 10%), and 3 are too large in size; the changes between them are 71% off (mark 50%), and 24 of 27 go the right way. This missed our marks. A search with twice the effort, from another seed, found a lower form, by over 0.02 J/m², in 0 of 40 bare films that keep their phase. The largest gain was 0.00 J/m², or 0% of their mean surface energy. The records give the forms so found, but a film with no such start may have missed as much. One-shot gaps are wider than self-consistent ones by 10% in TiO2, 32% in CeO2, and within 5% of them in our other compounds that had both."], "members": [{"member": "HfO2", "note": "It keeps its phase only while its symmetry is held.", "r²SCAN+rVV10": 6.62, "one-shot HSE06": 7.33, "HSE06": 7.31}, {"member": "ZrO2", "note": "It keeps its phase only while its symmetry is held.", "r²SCAN+rVV10": 6.48, "one-shot HSE06": 7.21, "HSE06": 7.18}, {"member": "Hf0.5Zr0.5O2", "note": "It keeps its phase only while its symmetry is held.", "r²SCAN+rVV10": 6.56, "one-shot HSE06": 7.27, "HSE06": 7.24}], "agreement": {"margin": 0.05, "all methods": {"on_each_member's_sign": {"agree": 3, "disagree": 0}, "on_each_pair's_order": {"agree": 3, "disagree": 0}}, "one-shot HSE06 against r²SCAN+rVV10": {"on_each_member's_sign": {"agree": 3, "disagree": 0}, "on_each_pair's_order": {"agree": 3, "disagree": 0}, "mean_difference": 0.717, "mean_absolute_difference_as_percent_of_the_mean_size": 10.9, "mean_absolute_difference_in_changes_between_members_as_percent_of_their_mean_size": 14.3}, "HSE06 against r²SCAN+rVV10": {"on_each_member's_sign": {"agree": 3, "disagree": 0}, "on_each_pair's_order": {"agree": 3, "disagree": 0}, "mean_difference": 0.69, "mean_absolute_difference_as_percent_of_the_mean_size": 10.5, "mean_absolute_difference_in_changes_between_members_as_percent_of_their_mean_size": 14.3}}}, {"quantity": "the mean surface stress, in N/m", "methods_and_checks": ["Single points, in VASP unless another code is named, on r²SCAN+rVV10 structures that the learned potential PET-MAD searched, at 0 K with static nuclei. One-shot HSE06 is HSE06's energy and levels on r²SCAN+rVV10's orbitals, without self-consistency. It hasn't been checked against measurements. A search with twice the effort, from another seed, found a lower form, by over 0.02 J/m², in 0 of 40 bare films that keep their phase. The largest gain was 0.00 J/m², or 0% of their mean surface energy. The records give the forms so found, but a film with no such start may have missed as much."], "members": [{"member": "HfO2", "note": "It keeps its phase only while its symmetry is held.", "r²SCAN+rVV10": 0.55}, {"member": "ZrO2", "note": "It keeps its phase only while its symmetry is held.", "r²SCAN+rVV10": 0.63}, {"member": "Hf0.5Zr0.5O2", "note": "It keeps its phase only while its symmetry is held.", "r²SCAN+rVV10": 0.58}]}]}